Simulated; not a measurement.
{"formula": "Rb2KCoF6", "space_group": "C2/m", "property": "orbital make-up of the electronic states", "method": {"name": "r²SCAN+U (U = 2.3 eV on Co), with Löwdin's projections of the states", "program": "our DFT code", "known_error": "In our tests on eleven compounds of Cr to Ni, VASP's U, which acts on other orbitals than our DFT code's, gave the d states 1 to 9 points more of the valence edge, in one made the lowest empty state another band's, and moved the d states' centre up by up to 0.4 eV and the anion's p down by up to 0.6 in the five where those were compared, while another choice of orbitals often changes a share by 10 to 60% of itself."}, "notes": ["Our DFT code projects the states on free atoms' orbitals, made orthogonal by Löwdin's method, and our own script averages over energy, so counts and shares are approximate.", "A shell's centre is the mean energy of the middle 80% of its filled states, over all its element's atoms, and its marks are the means around their 10% and 90% points. Its count includes its share of the bonds, so a formally empty shell has one too.", "What a shell has below the lowest energy that is counted, as in the 2s bands of N, O and F, is left out, so its count can be short.", "Energies are from the valence-band top, and states are counted down to −12 eV, or −17 for Rb 4p and K 3p. A shell may have gaps between its marks, so its centre is a mean and needn't be a level. Weight in a distant band can pull a mark far out, and the centre too.", "The U lowers the filled states of the shell that it acts on and raises the empty ones, so these figures depend on its size.", "The shares of the highest filled and the lowest empty state are means over any states that are degenerate with them. Those within 0.3 eV can differ, since a flatter band nearby can outweigh that state.", "The rest of the states lies in shells that aren't named, such as most elements' outer s, or in no orbital, as between the atoms. Most metals' empty p shells aren't projected on, so their neighbours' counts and shares take in part of that weight.", "These states are calculated without spin–orbit coupling, which would split Rb 4p.", "The remaining notes are on the crystal's structure and ground state.", "In our tests on five chlorides and bromides, the gap in r²SCAN with a U was up to 1.5 eV too narrow. We have tested no fluoride, whose gap may be several eV too narrow.", "r²SCAN+U can choose the wrong magnetic order, or give one to a crystal that really has none.", "With a U, an order of the d orbitals can distort a crystal far more than it really does."], "caution": "The crystal's structure or ground state is in some doubt; see the notes after the results.", "structure": {"cell": {"a": 10.757, "b": 6.196, "c": 6.255, "beta": 124.67}, "sites": [["Rb", "4i", 0.2477, 0, 0.7454], ["K", "2a", 0, 0, 0], ["Co", "2d", 0, 0.5, 0.5], ["F", "4i", 0.2831, 0, 0.2382], ["F", "8j", 0.0243, 0.2792, 0.3137]], "relaxed_in": "r²SCAN+U (U = 2.3 eV on Co)", "starting_structure": "a calculated one from the Materials Project"}, "values": {"filled_shells": {"Rb 4p": {"electrons_per_atom": 6.0, "centre_eV": -7.82, "lower_mark_eV": -7.9, "upper_mark_eV": -7.7}, "K 3p": {"electrons_per_atom": 6.0, "centre_eV": -9.99, "lower_mark_eV": -10.0, "upper_mark_eV": -9.8}, "Co 3d": {"electrons_per_atom": 6.6, "centre_eV": -4.16, "lower_mark_eV": -6.1, "upper_mark_eV": -0.2}, "F 2p": {"electrons_per_atom": 5.7, "centre_eV": -1.82, "lower_mark_eV": -3.5, "upper_mark_eV": -0.8}}, "shares_within_0.3_eV_of_the_valence_band_top_percent": {"F 2p": 62, "Co 3d": 36, "the rest": 2}, "shares_within_0.3_eV_of_the_conduction_band_bottom_percent": {"Co 3d": 87, "F 2p": 12, "the rest": 1}, "shares_of_the_highest_filled_state_percent": {"Co 3d": 56, "F 2p": 42, "the rest": 1}, "shares_of_the_lowest_empty_state_percent": {"Co 3d": 85, "F 2p": 14, "the rest": 1}}, "ground_state": {"method": "r²SCAN+U", "program": "our DFT code", "energy_above_hull_meV_per_atom": 0, "magnetic_order": "antiferromagnetic"}, "notes_on_the_results": {"notes": ["The highest energy at which Rb 4p holds most of the states is −7.68 eV, and the next band begins 1.50 eV above that. The highest energy at which K 3p holds most of the states is −9.93 eV, and the next band begins 1.90 eV above that.", "The remaining notes are on the crystal's structure and ground state.", "The crystal's relaxation began in space group Fm-3m with 10 atoms in the primitive cell, and didn't keep that symmetry.", "Against the structure on which the magnetic orders were first compared, the lowest one's relaxation strains the crystal by up to 1.1% and shifts atoms by up to 0.28 Å.", "The electrons with a U may settle in several states, and this is the lowest that a search found in this cell."]}, "run_times": {"this_property": ["Our DFT code, r²SCAN+U single point with density of states (20 atoms, 75 k-points, 726-point k-mesh for the density of states, spin-polarised): 61 s on 16 vCPUs (AMD EPYC)."]}}